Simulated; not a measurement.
{"formula": "Sc5CoPd2", "space_group": "Pbam", "property": "a calculation that gave no result", "of": {"calculation": "magnetocrystalline anisotropy", "settings": {"functional": "r2SCAN", "self-consistent": false}}, "method": {"name": "magnetocrystalline anisotropy, for the crystal as relaxed in r²SCAN", "program": "dft"}, "notes": ["The remaining notes are on the crystal's structure and ground state.", "r²SCAN puts the magnetic metals Cr, Fe and Co too low in energy beside many of their compounds, so one that has been made can seem unstable, most of all where that element is among its competing phases.", "r²SCAN can give a metal moments that are too large, or that the real one lacks, and can choose the wrong order."], "caution": "The crystal's structure or ground state is in some doubt; see the notes after the results.", "structure": {"cell": {"a": 5.897, "b": 11.158, "c": 4.575}, "sites": [["Sc", "2a", 0, 0, 0], ["Sc", "4g", 0.1497, 0.283, 0], ["Sc", "4h", 0.1661, 0.6068, 0.5], ["Co", "2c", 0, 0.5, 0], ["Pd", "4h", 0.1398, 0.8722, 0.5]], "relaxed_in": "r²SCAN", "starting_structure": "a calculated one from the Alexandria database"}, "ground_state": {"method": "r²SCAN", "program": "dft", "energy_above_hull_meV_per_atom": 51, "magnetic_order": "antiferromagnetic", "kind_of_order_is_decided_in_this_method": false}, "notes_on_the_results": {"notes": ["The anisotropy is not settled, since the spins' response to spin–orbit coupling comes out unstable. An unstable response may be the method's fault, or the calculated collinear order may be no minimum.", "The remaining notes are on the crystal's structure and ground state.", "The magnetic order is undecided, since the lowest states are too close to rank with confidence."]}, "run_times": {"this_calculation": ["r²SCAN single point with force-theorem magnetic anisotropy, stopped by an error, 3 runs (16 atoms, 128 k-points, spin-polarised): 85 s to 11 min each on 16 vCPUs, summing to 14 min."]}}